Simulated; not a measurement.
{"formula": "HgCdCl2", "space_group": "R-3m", "property": "relaxed structure and formation energy", "method": {"name": "r²SCAN+rVV10", "program": "our DFT code", "known_error": "On layered crystals in our tests, it missed measured formation enthalpies by 0.08 eV per atom and volumes by 1.9% on average. Its competing phases and elements may have used any of our builds. Put on one zero, their energies agreed within 0.13 meV per atom in nine of ten, but about one magnetic run in fifty ended in another state."}, "notes": ["A learned potential took the relaxation's first steps, and DFT finished it. No distortion of lower symmetry was looked for, except any that an order of spins or orbitals brings, so the crystal may be unstable against one.", "The values with spin–orbit coupling rest on a further run, with no atom moved. All the others leave it out. In our tests on six compounds, our DFT code and VASP differed by 0.01 eV per atom on average in the coupling's effect on the formation energy.", "The hull is built from a list of measured and predicted phases of these elements, in the same method. Most of those were relaxed by a learned potential and then loosely by DFT, which in a few left the potential's cell as it was.", "The formation energy is relative to solid Hg, hcp Cd and Cl₂ molecules.", "Our list of phases has no other structure of this formula, so none was compared.", "The gap of a halide in r²SCAN+rVV10 is typically 25 to 35% too narrow, by our tests."], "structure": {"cell": {"a": 3.772, "c": 26.959}, "sites": [["Hg", "3a", 0, 0, 0], ["Cd", "3b", 0, 0, 0.5], ["Cl", "6c", 0, 0, 0.2212]], "relaxed_in": "r²SCAN+rVV10", "before_relaxation": {"source": "a calculated one from the Alexandria database", "space_group": "C2/m", "cell": {"a": 6.724, "b": 3.876, "c": 10.13, "beta": 101.72}, "sites": [["Hg", "2a", 0, 0, 0], ["Cd", "2d", 0, 0.5, 0.5], ["Cl", "4i", 0.2115, 0, 0.6467]]}}, "values": {"formation_energy_eV_per_atom": -0.995, "energy_above_hull_meV_per_atom": 77, "cohesive_energy_eV_per_atom": 2.17, "band_gap_eV": 1.55, "gap_is_direct": false, "least_direct_gap_eV": 2.86, "density_g_per_cm3": 5.76, "volume_Å3_per_atom": 27.68, "magnetic_order": "none", "formation_energy_with_spin_orbit_eV_per_atom": -0.972, "band_gap_with_spin_orbit_eV": 1.54, "least_direct_gap_with_spin_orbit_eV": 2.81, "dimensions_of_bonding": 2, "is_polar": false, "nearest_neighbours_Å": {"Cd–Cl": 2.63, "Hg–Cl": 3.73}, "neighbours": {"Hg": "6 Cl at 3.73 Å", "Cd": "6 Cl at 2.63 Å [CdCl₆ octahedron]", "Cl": "3 Cd at 2.63 Å and 3 Hg at 3.73 Å"}, "shortest_distances_of_other_pairs_Å": {"Hg–Hg": 3.77, "Cd–Cd": 3.77}, "lowest_mixture_of_other_formulas": [{"formula": "CdCl2", "space_group": "R-3m", "share_of_atoms": 0.75, "formation_energy_eV_per_atom": -1.429, "structure_is_from": "the Materials Project"}, {"formula": "Hg", "share_of_atoms": 0.25}], "energy_above_that_mixture_meV_per_atom": 77}, "notes_on_the_results": {"notes": ["The crystal's relaxation began in space group C2/m with 4 atoms in the primitive cell, and ended within 0.03 Å of the higher symmetry of space group R-3m.", "Through its 6 Cl, Hg shares edges with 6 Hg and 6 Cd, and corners with 6 Cd. Through its 6 Cl, Cd shares edges with 6 Hg and 6 Cd, and corners with 6 Hg.", "The strongest bonds, judged by their lengths, form layers and single Hg atoms, and the shortest contact between those is Hg–Cl at 3.73 Å.", "No moments survive from a start with parallel spins.", "The band gap is indirect, from a point near k = (0.33, 0.32, 0.18) to the zone-boundary point k = (0, 0, 1.5). The least direct gap lies at the zone-boundary point k = (0.5, 0, 0.5). Here k is in the reciprocal axes of the conventional cell."]}, "run_times": {"relaxation_and_ground_state": ["The learned potential PET-MAD, first guess at the structure, which DFT may not use (4 atoms): 13 s on 4 vCPUs (AMD EPYC).", "Our DFT code, r²SCAN+rVV10 single point, 2 runs (4 atoms): 4 s (72 k-points, spin-polarised) and 6 s (54 k-points) on 4 vCPUs.", "Our DFT code, r²SCAN+rVV10 relaxation (4 atoms, 72 k-points, 7 steps): 15 s on 4 vCPUs (Intel Xeon).", "Our DFT code, r²SCAN+rVV10 relaxation (4 atoms, 400 k-points, 3 steps): 4 s on 16 vCPUs (AMD EPYC).", "Our DFT code, r²SCAN+rVV10 single point with band energies, 4 runs (4 atoms, 100 k-points): from 3 s (bands at 30 k-points) to 11 s (bands at 64 k-points) on 4 vCPUs, summing to 23 s.", "Our DFT code, r²SCAN+rVV10+SOC single point with band energies (4 atoms, 54 k-points, bands at 13 k-points): 12 s on 4 vCPUs (Intel Xeon).", "Together these used 5.9 vCPU-minutes."]}}